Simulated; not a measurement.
{"formula": "NaAg2Br2Cl", "space_group": "Cmc2_1", "property": "relaxed structure and formation energy", "method": {"name": "r²SCAN+rVV10", "program": "dft"}, "notes": ["A learned potential took the relaxation's first steps, and DFT finished it. No distortion of lower symmetry was looked for, except any that an order of spins or orbitals brings, so the crystal may be unstable against one.", "The hull is built from a list of measured and predicted phases of these elements, in the same method. Most of those were relaxed by a learned potential and then loosely by DFT, which in a few left the potential's cell as it was.", "In our tests the cohesive energies of 22 transition metals missed by 0.4 eV per atom on average, and a compound carries its elements' errors in proportion.", "The formation energy is relative to bcc Na, fcc Ag, solid Br₂ and Cl₂ molecules.", "Our list of phases has no other structure of this formula, so none was compared.", "r²SCAN+rVV10 puts Cu's and Ag's filled d levels too high, so such a compound's gap is typically 1 to 2 eV too narrow, and can close."], "structure": {"cell": {"a": 12.915, "b": 7.755, "c": 7.075}, "sites": [["Na", "4a", 0, 0.1629, 0], ["Ag", "8b", 0.1641, 0.3246, 0.4705], ["Br", "8b", 0.1681, 0.3475, 0.8517], ["Cl", "4a", 0, 0.1575, 0.3726]], "relaxed_in": "r²SCAN+rVV10", "before_relaxation": {"source": "a calculated one from the Alexandria database", "space_group": "Cmc2_1", "cell": {"a": 13.26, "b": 7.733, "c": 7.311}, "sites": [["Na", "4a", 0, 0.1592, 0], ["Ag", "8b", 0.1646, 0.3297, 0.4716], ["Br", "8b", 0.1694, 0.3396, 0.8447], ["Cl", "4a", 0, 0.1674, 0.3684]]}}, "values": {"formation_energy_eV_per_atom": -0.89, "energy_above_hull_meV_per_atom": 116, "cohesive_energy_eV_per_atom": 2.85, "band_gap_eV": 2.3, "gap_is_direct": true, "least_direct_gap_eV": 2.3, "density_g_per_cm3": 4.07, "volume_Å3_per_atom": 29.52, "magnetic_order": "none", "dimensions_of_bonding": 3, "is_polar": true, "nearest_neighbours_Å": {"Ag–Cl": 2.58, "Na–Cl": 2.64, "Ag–Br": 2.68}, "neighbours": {"Na": "2 Cl at 2.64 Å and 2 Br at 2.80 Å [NaCl₂Br₂ tetrahedron, angles 101 to 112°]", "Ag": "1 Cl at 2.58 Å and 3 Br (2 at 2.68 and 1 at 2.70 Å) [AgClBr₃ tetrahedron, angles 105 to 114°]", "Br": "3 Ag (2 at 2.68 and 1 at 2.70 Å) and 1 Na at 2.80 Å", "Cl": "2 Ag at 2.58 Å and 2 Na at 2.64 Å"}, "lowest_mixture_of_other_formulas": [{"formula": "AgBr", "space_group": "Fm-3m", "share_of_atoms": 0.667, "formation_energy_eV_per_atom": -0.436, "structure_is_from": "the Materials Project"}, {"formula": "NaCl", "space_group": "Fm-3m", "share_of_atoms": 0.333, "formation_energy_eV_per_atom": -2.147, "structure_is_from": "the Materials Project"}], "energy_above_that_mixture_meV_per_atom": 116}, "notes_on_the_results": {"notes": ["Through its 2 Br and 2 Cl, Na shares corners with 2 Na (Na–Cl–Na 111°) and 10 Ag. Through its 3 Br and 1 Cl, Ag shares corners with 5 Na and 7 Ag (Ag–Cl/Br–Ag 107 to 113°).", "No moments survive from a start with parallel spins.", "The band gap is direct, at Γ."], "on_the_method": {"known_error": "On compounds with a large volume per atom in our tests, it missed measured formation enthalpies by 0.06 eV per atom and volumes by 1.7% on average. Its competing phases and elements may have used any of our builds. Put on one zero, their energies agreed within 0.13 meV per atom in nine of ten, but about one magnetic run in fifty ended in another state."}}, "run_times": {"relaxation_and_ground_state": ["The learned potential PET-MAD, first guess at the structure, which DFT may not use (12 atoms): 14 s on 4 vCPUs (AMD EPYC).", "r²SCAN+rVV10 single point, 2 runs (12 atoms): 22 s (120 k-points) and 25 s (36 k-points, spin-polarised) on 4 vCPUs (Intel Xeon).", "r²SCAN+rVV10 relaxation (12 atoms, 36 k-points, 8 steps): 31 s on 16 vCPUs (Intel Xeon).", "r²SCAN+rVV10 single point with band energies (12 atoms, 36 k-points, bands at 51 k-points): 14 s on 16 vCPUs (Intel Xeon).", "r²SCAN+rVV10 single point with band energies (12 atoms, 36 k-points, bands at 4 k-points): 19 s on 4 vCPUs (Intel Xeon).", "Together these used 17 vCPU-minutes."]}}